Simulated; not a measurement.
{"formula": "MgMn5Rh6", "space_group": "Immm", "property": "Bader charges", "method": {"name": "r²SCAN, with Bader's analysis of the density", "program": "our DFT code", "known_error": "In our tests on over 100 crystals, our DFT code's and VASP's mean charges of an element differed by 0.01 e in the median, and by about 0.3 e at most, in perchlorates, where our DFT code's match a calculation with all the electrons."}, "notes": ["Sites are numbered by element in the order of the structure's list, and are given only where an element's atoms differ by 0.05 e or more.", "A Bader charge is not an oxidation state: in a salt it's usually smaller, and in an alloy it also counts how the atoms share the space.", "Our own script averages the atoms' charges, and gives any maximum of the density on a bond between two like atoms of a non-metal or metalloid to those atoms.", "Electrons between the atoms, as in an electride, count as an atom's unless the density has a maximum there.", "The remaining notes are on the crystal's structure and ground state.", "r²SCAN can give a metal moments that are too large, or that the real one lacks, and can choose the wrong order.", "r²SCAN's large moments on Mn made several metals' volumes over 5% too large in our tests."], "structure": {"cell": {"a": 4.268, "b": 6.141, "c": 12.867}, "sites": [["Mg", "2a", 0, 0, 0], ["Mn", "2d", 0.5, 0, 0.5], ["Mn", "4i", 0, 0, 0.3342], ["Mn", "4j", 0.5, 0, 0.1645], ["Rh", "4h", 0, 0.2453, 0.5], ["Rh", "8l", 0, 0.2534, 0.1699]], "relaxed_in": "r²SCAN", "starting_structure": "a calculated one from the Alexandria database"}, "values": {"mean_charges_e": {"Mg": 1.6, "Mn": 0.8, "Rh": -0.93}, "charges_of_unlike_sites_e": {"Rh1": -1.01, "Rh2": -0.9}, "mean_basin_volumes_Å3": {"Mg": 5.0, "Mn": 10.6, "Rh": 18.5}}, "ground_state": {"method": "r²SCAN", "program": "our DFT code", "energy_above_hull_meV_per_atom": 0, "magnetic_order": "antiferromagnetic"}, "run_times": {"this_property": ["Our DFT code, r²SCAN single point with Bader charges (24 atoms, 288 k-points, spin-polarised): 3.4 min on 16 vCPUs (Intel Xeon)."]}}